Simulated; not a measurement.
{"material": "Hf2Cu", "space_group": "I4/mmm (139)", "method": "Plane-wave PAW DFT in our DFT code, on a perfect, fully ordered crystal, which may really be disordered, or stable only at another pressure or temperature. The main method, r²SCAN, relaxed it at 0 K within its space group, and searched its primitive cell for a lower electronic or magnetic state. Its Fermi surface is in r²SCAN, PBEsol, LAK (the meta-GGA of Lebeda, Aschebrock and Kümmel), HSE06 and r²SCAN with spin–orbit coupling, all from that structure and any moments, with no further search. Spin–orbit coupling is left out unless it's named. The interpolated bands were cut into sheets at a row of energies, for a thermal mean at 295 K, and Chambers's formula was summed over the electrons' semiclassical orbits on them, without magnetic breakdown. Except in any section on phonons, the scattering isn't calculated. Every state is assumed to have either the same mean free path λ or the same relaxation time, whose size then cancels from the weak-field Hall coefficient.", "definitions": "The Hall tensor R is that of E = (R B) × J, and is negative for electrons. Its mean is a third of its trace. The Hall density is 1/|eR|, from that mean, and counts the carriers only for a single round pocket. ρλ is the resistivity times an equal path, and its mean is that of the mean conductivity. The Hall mobility is the size of the mean R over the mean resistivity, so in an anisotropic metal it mixes directions. It's left out where the anisotropy is extreme, or puts it above the mobility for every choice of axes. The ballistic conductance is per area of the named plane. x lies along a, y in the plane of a and b, and z at right angles to both.", "tests": "Our tests, as shares of a Hall tensor's largest component (or of 0.5e-10 m³/C, if that is more), for assumed scattering: in the main method, finer meshes and sheets moved about 4,000 metals' tensors at 0 K by a median 0.3%, about one in 100 by over 10%, and the worst by 56%. Our own sum over the triangles stands in for the orbits where the usual sheets failed, where ρλ differs over tenfold between directions, or where the tensors at 0 and 295 K lie very far apart. In PBEsol, VASP with BoltzTraP2 repeated 131 cells of up to 8 atoms within a median 2.5% for equal paths and 5% for equal times, though a tenth were over about 20% off, and the worst 73%. The finer settings moved the mean transverse magnetoresistance at 100 T nm by a median 0.3% of itself and up to 20%, where it's over 0.001%. HSE06's k-mesh is twice as coarse as the others', and neither it nor the phonons' meshes were tested.", "lab_check": "Our Hall coefficients missed their lab check, which was fixed beforehand for equal paths. In 15 nonmagnetic compounds at room temperature, two of them silicides and none an aluminide, the main method's differed from the measured ones by a median 59%, with one sign wrong, and 5 of 14 elements' signs were wrong too. For equal times the compounds' differed by 57%, with no sign wrong. With the phonons' own scattering they differed by 39%, with no sign wrong, in the 14 that gave a value. Most of the measurements are of films or were read off figures, and three doubtful ones were left out. Other studies of three of our worst misses, which we looked for only afterwards, differ from those used by up to tenfold and lie nearer to ours, so these figures may overstate our errors up to twofold.", "series": ["Crystals in I4/mmm with 1 Cu and 2 X in the primitive cell: Hall coefficients", "Crystals in I4/mmm with 2 Hf and 1 X in the primitive cell: Hall coefficients"], "doubts": ["Some of these results are doubtful; see the notes after them."], "with_the_phonons'_scattering": {"method": "The linearised Boltzmann equation was solved at 295 K, at each functional's own 0 K lattice and without spin–orbit coupling, with harmonic phonons and their couplings from density-functional perturbation theory. It leaves out thermal expansion, anharmonicity, defects and all other scattering. The mean free path is ρλ over the resistivity, averaged over three axes.", "by_method": {"r²SCAN": {"Hall_coefficient_1e-10_m3_C": {"field along a": 10.3, "field along c": 1.69, "mean": 7.41}, "resistivity_uohm_cm": {"along a": 27.1, "along c": 38.1, "mean": 30.0}, "mean_free_path_nm": 6.2, "Hall_mobility_cm2_V_s": 25.0, "cell_lengths_A": [3.159, 3.159, 11.143]}, "PBEsol": {"Hall_coefficient_1e-10_m3_C": {"field along a": 2.06, "field along c": 0.762, "mean": 1.63}, "resistivity_uohm_cm": {"along a": 22.4, "along c": 30.0, "mean": 24.5}, "mean_free_path_nm": 6.96, "Hall_mobility_cm2_V_s": 6.7, "cell_lengths_A": [3.139, 3.139, 11.008]}, "RPBE": {"Hall_coefficient_1e-10_m3_C": {"field along a": 7.47, "field along c": 1.5, "mean": 5.48}, "resistivity_uohm_cm": {"along a": 25.9, "along c": 35.9, "mean": 28.5}, "mean_free_path_nm": 6.73, "Hall_mobility_cm2_V_s": 19.0, "cell_lengths_A": [3.207, 3.207, 11.315]}}, "the_resistivity's_lab_check": "This method missed its lab check. At room temperature the main method differed from the measured phonon-limited resistivities of 10 compounds by a factor of 1.6 on average (7 too low). Studies of one compound can differ by 70%. It differed from 16 less certain values, most of which include defects' resistance, by a factor of 1.9 on average (15 too low)."}, "Hall_coefficient_at_295_K_for_assumed_scattering_1e-10_m3_C": {"r²SCAN": {"equal_mean_free_paths": {"field along a": 0.324, "field along c": -0.39, "mean": 0.086}, "equal_relaxation_times": {"field along a": 6.0, "field along c": 0.431, "mean": 4.14}}, "PBEsol": {"equal_mean_free_paths": {"field along a": -4.98, "field along c": -2.0, "mean": -3.98}, "equal_relaxation_times": {"field along a": 0.402, "field along c": -0.182, "mean": 0.207}}, "LAK": {"equal_mean_free_paths": {"field along a": 5.37, "field along c": 2.3, "mean": 4.34}, "equal_relaxation_times": {"field along a": 8.9, "field along c": 0.464, "mean": 6.09}}, "HSE06": {"equal_mean_free_paths": {"field along a": 3.2, "field along c": 0.929, "mean": 2.44}, "equal_relaxation_times": {"field along a": 8.95, "field along c": 0.568, "mean": 6.16}}, "r²SCAN with spin–orbit coupling": {"equal_mean_free_paths": {"field along a": 0.303, "field along c": -0.634, "mean": -0.009}, "equal_relaxation_times": {"field along a": 2.64, "field along c": -0.063, "mean": 1.74}}}, "its_mean_for_equal_paths": {"sign": "The methods disagree on its sign.", "range_across_methods_1e-10_m3_C": 8.32, "as_percent_of_their_mean_size": 380.0, "equal_times_give_the_opposite_sign_in": ["PBEsol"]}, "from_that_mean": {"r²SCAN": {"sign": "as of holes", "Hall_density_1e22_per_cm3": 72.8, "Hall_density_per_atom": 13.5, "Hall_mobility_for_each_nm_of_path_cm2_V_s": 0.0469}, "LAK": {"sign": "as of holes", "Hall_density_1e22_per_cm3": 1.44, "Hall_density_per_atom": 0.266, "Hall_mobility_for_each_nm_of_path_cm2_V_s": 2.35}, "HSE06": {"sign": "as of holes", "Hall_density_1e22_per_cm3": 2.56, "Hall_density_per_atom": 0.474, "Hall_mobility_for_each_nm_of_path_cm2_V_s": 1.34}}, "by_band_in_r²SCAN_for_equal_paths": {"about": "The bands near the Fermi level, upwards in energy, but for those with next to no part. Two that a screw axis sticks together on a face of the zone count as one.", "bands": [{"percent_of_the_conductivity": 0.0, "part_of_the_mean_Hall_coefficient_1e-10_m3_C": 0.042}, {"percent_of_the_conductivity": 98.1, "part_of_the_mean_Hall_coefficient_1e-10_m3_C": 2.29}, {"percent_of_the_conductivity": 1.9, "part_of_the_mean_Hall_coefficient_1e-10_m3_C": -2.25}]}, "magnetoresistance": {"about": "The rise of the resistivity in a field, in % and to no finer than 0.001, for equal paths. It depends only on the field times the path. A mean is over fields and currents along x, y and z. These values have no lab check.", "transverse_mean": {"r²SCAN": {"100 T nm": 2.1, "1000 T nm": 51.0}, "PBEsol": {"100 T nm": 2.1, "1000 T nm": 54.0}, "LAK": {"100 T nm": 1.4, "1000 T nm": 44.0}, "HSE06": {"100 T nm": 1.7, "1000 T nm": 50.0}, "r²SCAN with spin–orbit coupling": {"100 T nm": 1.3, "1000 T nm": 45.0}}, "longitudinal_mean": {"r²SCAN": {"100 T nm": 1.1, "1000 T nm": 18.0}, "PBEsol": {"100 T nm": 1.0, "1000 T nm": 17.0}, "LAK": {"100 T nm": 0.87, "1000 T nm": 15.0}, "HSE06": {"100 T nm": 0.99, "1000 T nm": 17.0}, "r²SCAN with spin–orbit coupling": {"100 T nm": 0.46, "1000 T nm": 11.0}}, "in_r²SCAN_at_100_T_nm": {"field along x": {"current along x": 1.0, "current along y": 1.3, "current along z": 4.1}, "field along y": {"current along x": 1.3, "current along y": 1.0, "current along z": 4.1}, "field along z": {"current along x": 0.85, "current along y": 0.85, "current along z": 1.1}}}, "Fermi_surface": {"r²SCAN": {"rho_lambda_1e-16_ohm_m2": {"along a": 15.9, "along c": 26.2, "mean": 18.3}, "mean_speed_1e5_m_s": 4.74, "ballistic_conductance_1e15_S_m2": {"(001)": 0.331, "(100)": 0.453, "(110)": 0.439, "(101)": 0.443, "(111)": 0.439}}, "PBEsol": {"rho_lambda_1e-16_ohm_m2": {"along a": 15.3, "along c": 24.1, "mean": 17.4}, "mean_speed_1e5_m_s": 4.67, "ballistic_conductance_1e15_S_m2": {"(001)": 0.353, "(100)": 0.471, "(110)": 0.459, "(101)": 0.462, "(111)": 0.458}}, "LAK": {"rho_lambda_1e-16_ohm_m2": {"along a": 16.2, "along c": 25.6, "mean": 18.5}, "mean_speed_1e5_m_s": 4.93, "ballistic_conductance_1e15_S_m2": {"(001)": 0.337, "(100)": 0.448, "(110)": 0.438, "(101)": 0.438, "(111)": 0.435}}, "HSE06": {"rho_lambda_1e-16_ohm_m2": {"along a": 15.7, "along c": 26.8, "mean": 18.2}, "mean_speed_1e5_m_s": 5.39, "ballistic_conductance_1e15_S_m2": {"(001)": 0.327, "(100)": 0.459, "(110)": 0.446, "(101)": 0.448, "(111)": 0.444}}, "r²SCAN with spin–orbit coupling": {"rho_lambda_1e-16_ohm_m2": {"along a": 16.6, "along c": 30.8, "mean": 19.6}, "mean_speed_1e5_m_s": 4.45, "ballistic_conductance_1e15_S_m2": {"(001)": 0.293, "(100)": 0.428, "(110)": 0.419, "(101)": 0.417, "(111)": 0.417}}}, "at_0_K": {"Hall_coefficient_1e-10_m3_C": {"r²SCAN": {"equal_mean_free_paths": {"field along a": -0.375, "field along c": -1.09, "mean": -0.613}, "equal_relaxation_times": {"field along a": 5.64, "field along c": 0.678, "mean": 3.98}}}, "largest_change_of_a_component_with_finer_meshes_and_sheets_in_r²SCAN": {"equal_mean_free_paths": {"1e-10_m3_C": 0.002, "percent_of_the_largest_component": 0.2}, "equal_relaxation_times": {"1e-10_m3_C": 0.019, "percent_of_the_largest_component": 0.3}}}, "copper_calculated_likewise": {"Hall_coefficient_at_295_K_1e-10_m3_C": {"with_the_phonons'_scattering": {"r²SCAN": -0.399, "PBEsol": -0.389, "RPBE": -0.477}, "equal_mean_free_paths": {"r²SCAN": -0.357, "PBEsol": -0.358, "LAK": -0.35, "HSE06": -0.375}, "equal_relaxation_times": {"r²SCAN": -0.452, "PBEsol": -0.453, "LAK": -0.444, "HSE06": -0.472}}, "transverse_magnetoresistance_at_100_T_nm_percent": {"r²SCAN": 0.027, "PBEsol": 0.027, "LAK": 0.027, "HSE06": 0.028}}, "structure_in_r²SCAN": {"conventional_cell": {"lengths_A": [3.1589, 3.1589, 11.1433], "angles_deg": [90.0, 90.0, 90.0]}, "primitive_vectors_A": [[-1.5794, 1.5794, 5.5717], [1.5794, -1.5794, 5.5717], [1.5794, 1.5794, -5.5717]], "fractional_sites": [["Hf", 0.344, 0.344, 0.0], ["Hf", 0.656, 0.656, 0.0], ["Cu", 0.0, 0.0, 0.0]]}, "notes_on_the_results": {"doubts": ["For a field along at least one axis, the Hall coefficient's sign depends on the scattering.", "In r²SCAN its bands' parts of the mean Hall coefficient for equal paths nearly cancel, so unequal scattering could change even its sign."]}, "run_times": ["r²SCAN relaxation of the crystal, with a search for lower electronic states, in our DFT code (3 atoms): 427 s on 32 vCPUs (AMD EPYC 9755).", "r²SCAN Fermi sheets at 295 K, with their orbits in a magnetic field, in our DFT code (3 atoms): 179 s on 16 vCPUs (AMD EPYC).", "r²SCAN Fermi sheets at 0 K, with their orbits in a magnetic field, in our DFT code, 2 runs (3 atoms): 52 to 87 s each on 16 vCPUs (Intel Xeon).", "PBEsol Fermi sheets at 295 K, with their orbits in a magnetic field, in our DFT code (3 atoms): 288 s on 16 vCPUs (Intel Xeon).", "LAK Fermi sheets at 295 K, with their orbits in a magnetic field, in our DFT code (3 atoms): 97 s on 16 vCPUs (Intel Xeon).", "HSE06 Fermi sheets at 295 K, with their orbits in a magnetic field, in our DFT code (3 atoms): 164 s on 16 vCPUs (AMD EPYC 9R45).", "r²SCAN with spin–orbit coupling Fermi sheets at 295 K, with their orbits in a magnetic field, in our DFT code (3 atoms): 127 s on 16 vCPUs (AMD EPYC).", "r²SCAN phonons and their Hall coefficient, in our DFT code (3 atoms): 2,286 s on 32 vCPUs (AMD EPYC).", "PBEsol relaxation of the crystal, with a search for lower electronic states, in our DFT code (3 atoms): 238 s on 32 vCPUs (AMD EPYC).", "PBEsol phonons and their Hall coefficient, in our DFT code (3 atoms): 856 s on 32 vCPUs (AMD EPYC).", "RPBE relaxation of the crystal, with a search for lower electronic states, in our DFT code (3 atoms): 440 s on 32 vCPUs (AMD EPYC 9755).", "RPBE phonons and their Hall coefficient, in our DFT code (3 atoms): 981 s on 32 vCPUs (AMD EPYC)."]}